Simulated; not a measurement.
{"formula": "SrLaMo2O8", "space_group": "I-4", "property": "dielectric response", "method": {"name": "r²SCAN+U (U = 2.7 eV on Mo) finite displacements for the vibrations and the Born charges, by forces and Berry phases, and HSE06 perturbation theory for the electronic permittivity, at 0 K, in its magnetic order and averaged over that order's domains", "program": "dft", "known_error": "In our tests of this method on magnetic insulators in which HSE06 gave a value, most of them with a U, the electronic permittivity was typically 5% from the measured one (12 crystals, whose mean errors reached 10%), and the static one typically 7% (15, many measured at room temperature, whose mean errors reached 21%), but no tested crystal had a moment on a 4d or 5d metal."}, "notes": ["Perturbation theory here doesn't take r²SCAN with spin, so the electronic permittivity is HSE06's, on the same structure.", "The indices and the reflectance, at normal incidence, hold well below the gap and above the vibrations, and the polarisability is by Clausius and Mossotti's relation. A single permittivity is a mean over directions, and the single index and the reflectance follow from the mean electronic permittivity. The principal indices are listed lowest first, and the birefringence is their spread.", "Tensors have x along a and y in the plane of a and b, and a Born tensor is that of the atom at its site's listed position, with a row for each direction of the field. An element's sites are numbered in the structure's order.", "The listed frequencies are harmonic, at Γ and transverse, with each degenerate set given once. Stability away from Γ wasn't calculated.", "The static permittivity is for a cell that keeps its shape, so it leaves out any part from a piezoelectric strain.", "The remaining notes are on the crystal's structure and ground state.", "The gap in r²SCAN+U may be too narrow, but a U on Mo or W can also open a gap in a crystal that is really a metal.", "r²SCAN+U can choose the wrong magnetic order, or give one to a crystal that really has none.", "A U can give moments to a compound with one d electron that really has none, as it does the metal SrVO₃, and VO₂, whose ions really pair."], "caution": "Some of these results are doubtful; see the notes after them.", "values": {"static_permittivity": 13.3, "electronic_permittivity": 4.03, "ionic_permittivity": 9.22, "refractive_index": 2.01, "principal_refractive_indices": [1.985, 2.02, 2.02], "birefringence": 0.034, "reflectance_below_the_gap": 0.112, "electronic_polarisability_Å3_per_formula_unit": 20.7, "static_permittivity_tensor": [[14.2, 0, 0], [0, 14.2, 0], [0, 0, 11.3]], "electronic_permittivity_tensor": [[4.08, 0, 0], [0, 4.08, 0], [0, 0, 3.94]], "born_charges_e": [{"site": "Sr", "mean": 2.82, "tensor": [[2.84, 0.09, 0], [-0.09, 2.84, 0], [0, 0, 2.79]]}, {"site": "La", "mean": 4.75, "tensor": [[5.14, 0.19, 0], [-0.19, 5.14, 0], [0, 0, 3.96]]}, {"site": "Mo1", "mean": 4.74, "tensor": [[4.58, -0.41, 0], [0.41, 4.58, 0], [0, 0, 5.05]]}, {"site": "Mo2", "mean": 4.66, "tensor": [[4.77, 0.05, 0], [-0.05, 4.77, 0], [0, 0, 4.44]]}, {"site": "O1", "mean": -1.97, "tensor": [[-1.51, -0.71, 0.46], [-0.79, -2.35, 1.05], [0.48, 1.16, -2.06]]}, {"site": "O2", "mean": -2.27, "tensor": [[-2.18, -1.18, -0.42], [-1.13, -2.63, -0.52], [-0.51, -0.78, -2.0]]}], "infrared_active_frequencies_cm-1": [87, 114, 133, 140, 151, 161, 183, 213, 263, 307, 321, 366, 371, 399, 630, 671, 791, 809], "permittivity_that_each_adds": [0.06, 0.07, 3.33, 0.22, 0.33, 0.12, 1.01, 1.44, 0.15, 0.8, 0.0, 0.02, 0.0, 0.14, 0.31, 0.67, 0.39, 0.15], "other_optical_frequencies_cm-1": [193, 239, 317, 427, 796, 893], "highest_polar_longitudinal_frequency_cm-1": 885}, "structure": {"cell": {"a": 5.398, "c": 11.857}, "sites": [["Sr", "2a", 0, 0, 0], ["La", "2c", 0, 0.5, 0.25], ["Mo", "2b", 0, 0, 0.5], ["Mo", "2d", 0, 0.5, 0.75], ["O", "8g", 0.1452, 0.2345, 0.4184], ["O", "8g", 0.1585, 0.7513, 0.8269]], "relaxed_in": "r²SCAN+U (U = 2.7 eV on Mo)", "starting_structure": "a calculated one from the Alexandria database"}, "ground_state": {"method": "r²SCAN+U", "program": "dft", "energy_above_hull_meV_per_atom": 30, "magnetic_order": "antiferromagnetic"}, "notes_on_the_results": {"notes": ["Of the 9.22 that the ions add to the mean permittivity, 3.33 comes from the vibration at 133 cm⁻¹ (kinetic energy 69% O and 22% La), 1.44 from that at 213 cm⁻¹ (85% O and 11% La) and 1.01 from that at 183 cm⁻¹ (34% O, 31% Mo, 21% Sr and 14% La). The polar vibrations' mean frequency, weighted by what each adds and taken over inverse squares, is 174 cm⁻¹.", "The lowest optical vibration's kinetic energy is 68% Mo and 18% O, and the highest one's 100% O.", "Where the gap without exact exchange is narrow or closed, as it is here, HSE06's electronic permittivity can be far off.", "For comparison, the crystal was relaxed again and calculated wholly in PBEsol, with a U of 4.38 eV on Mo. Its volume there is 2.1% smaller. Its gap on the k-mesh is then 1.14 eV. That gives a mean electronic permittivity of 4.72 and a static one of 14.7, with the lowest vibration at 80 cm⁻¹. That relaxation, and any run in PBEsol with phonons or Berry phases, count in this record's times, but not in its values."]}, "run_times": {"this_property": ["r²SCAN+U finite-difference Γ-point phonons with their ground state (24 atoms, 80 k-points, spin-polarised): 42 min on 16 vCPUs (Intel Xeon).", "r²SCAN+U single point with Berry-phase polarisation, 73 runs (24 atoms, 168 k-points, spin-polarised): 44 s to 4.2 min each on 16 vCPUs, summing to 2.7 h.", "HSE06 single point (24 atoms, 24 k-points, spin-polarised): 10 min on 16 vCPUs (Intel Xeon).", "HSE06 DFPT permittivity and Born charges with their ground state (24 atoms, 24 k-points, further k-points of its own for the field's response, spin-polarised): 21 min on 32 vCPUs (Intel Xeon).", "PBEsol+U single point, 4 runs (24 atoms, spin-polarised): from 16 s (18 k-points, light settings) to 49 s (30 k-points) on 4 vCPUs (AMD EPYC), summing to 1.8 min.", "PBEsol+U single point (24 atoms, 126 k-points, spin-polarised): 50 s on 16 vCPUs (AMD EPYC).", "PBEsol+U search for the lowest filling of the orbitals, 2 runs (24 atoms, spin-polarised, light settings): 14 s (12 k-points) and 2.4 min (8 k-points) on 4 vCPUs (AMD EPYC).", "PBEsol+U relaxation (24 atoms, 30 k-points, spin-polarised, 8 steps): 29 s on 16 vCPUs (AMD EPYC).", "PBEsol+U single point with band energies, 2 runs (24 atoms, 126 k-points, spin-polarised): 39 s (bands at 29 k-points) and 71 s (bands at 115 k-points) on 16 vCPUs (AMD EPYC).", "PBEsol+U DFPT Γ-point phonons, permittivity and Born charges with their ground state (24 atoms, 80 k-points, further k-points of its own for the field's response, spin-polarised): 6.2 min on 16 vCPUs (Intel Xeon).", "Together these used 72 vCPU-hours."]}}